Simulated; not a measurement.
{"formula": "Sc2CrFe3", "space_group": "P6_3/mmc", "property": "magnetocrystalline anisotropy and orbital moments", "method": {"name": "r²SCAN with spin–orbit coupling, in the projected form, by second variation, summed by tetrahedra, without the spins' canting", "program": "dft", "known_error": "On 20 ferromagnetic metals in our tests, given their measured structures and orders, it had the measured easy direction for 16 and the anisotropy constant within a factor of two for 10, but another order can reverse its sign. r²SCAN has no unique form for spins that can tilt. On 60 random magnets with small cells, in the DFT code but with smearing, older PAW data and coarser k-meshes, the spin–orbit part in its multicollinear form, which we trust less, differed from the projected form's by a median of 21%, and had the other sign for 6."}, "notes": ["In the calculated order, spins are parallel out to 2.43 Å, and opposed in all of the Cr–Fe pairs at 2.55 Å and in none of the Fe–Fe pairs at 2.61 Å. The real crystal's pattern can be another.", "The anisotropy field is 2K/M, the magnetic hardness is √(K/μ₀M²), and the bound on the energy product is for a coercivity as large as that field.", "The anisotropy is for 0 K, and includes the dipolar energy. We haven't tested the orbital moments against measurements.", "The remaining notes are on the crystal's structure and ground state.", "r²SCAN puts the magnetic metals Cr, Fe and Co too low in energy beside many of their compounds, so one that has been made can seem unstable, most of all where that element is among its competing phases.", "r²SCAN can give a metal moments that are too large, or that the real one lacks, and can choose the wrong order."], "structure": {"cell": {"a": 5.04, "c": 8.215}, "sites": [["Sc", "4f", "1/3", "2/3", 0.0647], ["Cr", "2a", 0, 0, 0], ["Fe", "6h", 0.8274, 0.6548, 0.25]], "relaxed_in": "r²SCAN", "starting_structure": "a calculated one from the Alexandria database"}, "values": {"anisotropy_constant_MJ_per_m3": 0.32, "anisotropy_energy_meV_per_magnetic_atom": 0.045, "easy_axis": "c", "direction_is_clear_of_the_k_point_error": true, "anisotropy_field_T": 2.2, "magnetic_hardness_parameter": 1.75, "bound_on_the_energy_product_kJ_per_m3": 26, "spin_magnetisation_T": 0.36, "orbital_moments_μB": {"spins along c": {"Sc": -0.005, "Cr": -0.017, "Fe": 0.052}, "spins along a": {"Sc": -0.006, "Cr": -0.019, "Fe": 0.047}}}, "ground_state": {"method": "r²SCAN", "program": "dft", "energy_above_hull_meV_per_atom": 85, "magnetic_order": "ferrimagnetic"}, "notes_on_the_results": {"notes": ["Spin–orbit coupling is added to the collinear state by second variation. In r²SCAN the spin moments within atomic spheres are Sc −0.40, Cr −2.69, Fe 2.46 μB. The magnetic atoms are taken to be those of Cr and Fe.", "The easy axis is c. Spins at right angles to it, along a, cost 0.045 meV per magnetic atom more, so K = 0.318 MJ/m³, to within about 0.013 from the k-points and how they are summed.", "In meV per magnetic atom, the energy along a less that along c is made of +0.135 from spin–orbit coupling in second variation with smearing, −0.001 from removing the smearing and −0.089 from the dipolar fields between the atoms (without a sample's shape). Half the change in each element's spin–orbit energy is Sc +0.002, Cr +0.007, Fe +0.125. That splits what two elements cause together equally between them, and would add up to the first part if second order were exact.", "Orbital moments are means over a site's atoms, projected on orthogonalised (Löwdin) atomic orbitals, in second variation, and positive where parallel to the atom's spin.", "The dipolar part is summed over the spin density of the run without spin–orbit coupling. It leaves out each atom's field on itself, taking an atom to be all the points that lie nearest to it. With touching spheres as the atoms, it would be −0.092 meV per magnetic atom, in place of −0.089.", "In its projected form, r²SCAN sees the spin density only along the direction that is being tested, so a tilt of the spins away from that direction has no exchange field. Symmetry lets the spins cant when they lie along some of these directions. The projected form leaves out the energy of that canting, which can exceed the whole anisotropy, and reverse its sign.", "The finest k-mesh has 2,560 points. The directions' energies are summed on it by tetrahedra, which have no smearing but converge more slowly with the k-mesh. The density, the spin and orbital moments and the elements' shares have a Gaussian smearing of 0.1 eV. The PAW data and the cutoff, of 561 eV, are the defaults of the DFT code."]}, "run_times": {"this_property": ["r²SCAN single point (12 atoms, 320 k-points, spin-polarised): 62 s on 4 vCPUs (Intel Xeon).", "NumPy and SciPy, dipolar sum over the spin density: 16 s on 4 vCPUs (Intel Xeon).", "r²SCAN single point with force-theorem magnetic anisotropy, continued from the converged state (12 atoms, 320 k-points, 2,560-point k-mesh for the non-self-consistent bands, spin-polarised): 8.8 min on 4 vCPUs (Intel Xeon).", "Together these used 40 vCPU-minutes."]}}